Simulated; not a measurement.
{"formula": "Li6Ti2O7", "space_group": "P-1", "property": "relaxed structure and formation energy", "method": {"name": "r²SCAN", "program": "dft", "known_error": "On oxides and halides in our tests, it missed measured formation enthalpies by 0.07 eV per atom and volumes by 1% on average. Its competing phases and elements may have used any of our builds. Put on one zero, their energies agreed within 0.13 meV per atom in nine of ten, but about one magnetic run in fifty ended in another state."}, "notes": ["A learned potential took the relaxation's first steps, and DFT finished it. No distortion of lower symmetry was looked for, except any that an order of spins or orbitals brings, so the crystal may be unstable against one.", "The hull is built from a list of measured and predicted phases of these elements, in the same method. Most of those were relaxed by a learned potential and then loosely by DFT, which in a few left the potential's cell as it was.", "In our tests the cohesive energies of 22 transition metals missed by 0.4 eV per atom on average, and a compound carries its elements' errors in proportion.", "A label such as Li1 counts that element's sites, in the structure's order.", "The formation energy is relative to bcc Li, ω-Ti (lower in r²SCAN than its usual form) and O₂ molecules.", "In a wide-gap oxide of Ti, V, Nb, Ta, Mo or W, the gap in r²SCAN is typically 0 to 15% below the measured edge of absorption, by our tests."], "structure": {"cell": {"a": 5.027, "b": 5.048, "c": 5.776, "alpha": 88.71, "beta": 73.49, "gamma": 78.3}, "sites": [["Li", "2i", 0.2528, 0.5761, 0.4298], ["Li", "2i", 0.2789, 0.1295, 0.1609], ["Li", "2i", 0.3097, 0.1479, 0.6842], ["Ti", "2i", 0.2497, 0.646, 0.9165], ["O", "1a", 0, 0, 0], ["O", "2i", 0.0094, 0.5061, 0.7648], ["O", "2i", 0.4731, 0.7621, 0.6416], ["O", "2i", 0.4807, 0.7225, 0.1235]], "relaxed_in": "r²SCAN", "before_relaxation": {"source": "a calculated one from the Open Quantum Materials Database", "space_group": "P-1", "cell": {"a": 5.022, "b": 5.052, "c": 5.762, "alpha": 88.86, "beta": 73.6, "gamma": 78.59}, "sites": [["Li", "2i", 0.2555, 0.5796, 0.4329], ["Li", "2i", 0.2776, 0.1293, 0.1637], ["Li", "2i", 0.3009, 0.1455, 0.6868], ["Ti", "2i", 0.2494, 0.6437, 0.9186], ["O", "1a", 0, 0, 0], ["O", "2i", 0.006, 0.5036, 0.7627], ["O", "2i", 0.4735, 0.7625, 0.6378], ["O", "2i", 0.4817, 0.725, 0.125]]}}, "values": {"formation_energy_eV_per_atom": -2.699, "energy_above_hull_meV_per_atom": 0, "cohesive_energy_eV_per_atom": 5.28, "band_gap_eV": 3.66, "gap_is_direct": false, "least_direct_gap_eV": 3.81, "density_g_per_cm3": 3.01, "volume_Å3_per_atom": 9.17, "magnetic_order": "none", "dimensions_of_bonding": 3, "is_polar": false, "nearest_neighbours_Å": {"Ti–O": 1.83, "Li–O": 1.93}, "neighbours": {"Li1, Li2 and Li3": "5 O at 1.93 to 2.26 Å [LiO₅ square pyramid]", "Ti": "6 O at 1.83 to 2.16 Å [TiO₆ octahedron, uneven bonds, angles 82 to 97°]", "O1": "2 Ti at 1.95 Å and 4 Li (2 at 2.10 and 2 at 2.26 Å)", "O2": "2 Ti at 1.92 and 2.16 Å and 4 Li (1 at 2.04, 1 at 2.06 and 2 at 2.07 Å)", "O3": "1 Ti at 1.83 Å and 5 Li at 1.93 to 2.20 Å", "O4": "4 Li at 1.94 to 2.09 Å and 2 Ti at 1.98 and 2.04 Å"}, "shortest_distances_of_other_pairs_Å": {"Li–Li": 2.59, "Li–Ti": 2.75, "Ti–Ti": 3.04}, "lowest_mixture_of_other_formulas": [{"formula": "Li4TiO4", "space_group": "Cmcm", "share_of_atoms": 0.6, "formation_energy_eV_per_atom": -2.585, "structure_is_from": "the Materials Project"}, {"formula": "Li2TiO3", "space_group": "C2/c", "share_of_atoms": 0.4, "formation_energy_eV_per_atom": -2.871, "structure_is_from": "the Materials Project"}], "energy_above_that_mixture_meV_per_atom": 0}, "notes_on_the_results": {"notes": ["Through their 5 O, Li1 and Li3 each share edges with 5 Li and 3 Ti, and corners with 7 Li (Li–O–Li 98 to 180°) and 2 Ti. Through its 5 O, Li2 shares edges with 4 Li and 4 Ti, and corners with 8 Li (Li–O–Li 99 to 180°) and 1 Ti. Through its 6 O, Ti shares edges with 10 Li and 2 Ti, and corners with 5 Li and 1 Ti (Ti–O–Ti 180°).", "Another structure of this formula, one from the Materials Project in space group C2/c, lies 1 meV per atom below the crystal, which counts as a tie, and its volume is about 2% smaller.", "No moments survive from a start with parallel spins.", "The band gap is indirect, from a point near k = (0.33, 0.05, 0) to the zone-boundary point k = (0.5, 0.5, 0). The least direct gap lies at a point near k = (0.01, 0.47, −0.17). Here k is in the reciprocal axes of the conventional cell."]}, "run_times": {"relaxation_and_ground_state": ["The learned potential PET-MAD, first guess at the structure, which DFT may not use (15 atoms): 11 s on 4 vCPUs (AMD EPYC).", "r²SCAN single point (15 atoms, 72 k-points, spin-polarised): 20 s on 4 vCPUs (Intel Xeon).", "r²SCAN single point (15 atoms, 320 k-points): 14 s on 16 vCPUs (AMD EPYC).", "r²SCAN relaxation (15 atoms, 72 k-points, 6 steps): 4 s on 16 vCPUs (AMD EPYC).", "r²SCAN single point with band energies (15 atoms, 72 k-points, bands at 197 k-points): 10 s on 16 vCPUs (Intel Xeon).", "r²SCAN single point with band energies (15 atoms, 72 k-points, bands at 52 k-points): 12 s on 4 vCPUs (Intel Xeon).", "Together these used 10 vCPU-minutes."]}}